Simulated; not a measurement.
{"material": "amorphous Ti₀.₆Zn₀.₄O₁.₃₇N₀.₁₅ on GaN", "family": "amorphous insulators on GaN and silicon carbide", "design": {"channel": "GaN", "host": "Ti", "guest": "Zn", "share": 0.4, "nitrogen": 0.1}, "what": "one periodic stack of amorphous Ti₀.₆Zn₀.₄O₁.₃₇N₀.₁₅ and GaN(0001), with two interfaces", "formula": "Ga120Ti29Zn19H18N128O74", "method": "Quenched from the melt with the learned potential PET-MAD, and partly relaxed in r²SCAN with the channel's inner planes held. The barriers use this stack's line-up, HSE06 edges for the channel, and dielectric-dependent PBE0 edges for the vibrating glass. The channel is two mirrored halves, whose backs are capped with hydrogen and face each other across a gap.", "check_against_measurements": {"summary": "Barriers for holes were compared with 18 photoemission values from three groups, mostly of simple oxides on GaN. A change of insulator within one group's values was 0.63 eV off, against 1.03 eV for predicting no change, but among the metal oxides alone it was hardly better than predicting no change. Barriers for electrons failed the same check (1.6 eV off, no better than no change), and oxynitrides, the interface's own dipole and the other properties are unchecked.", "properties": {"barrier for holes": {"bar": "missed, with an error in a change of 0.63 eV, where 0.5 was allowed and predicting no change gives 1.03", "least_change_taken_as_resolved": "0.65 eV"}}, "failed": {"barrier for electrons": "an error in a change of 1.63 eV, against a bar of 0.50 and 1.60 for predicting no change"}}, "known_limit": "Against 12 measured cases on GaN and SiC, ten of this method's conduction edges were within about 0.8 eV, as often high as low. MgO's was about 3 eV too low, and that of an oxide of Al and Ti 1.5 eV too high. So a change in the barrier for electrons between insulators was no better than predicting none.", "caveats": ["By our own rule, a cell is partly crystallised if its cations' strongest Bragg peak is over half a perfect crystal's. Glassy ones have 0.15 to 0.4 of it, and some lie between.", "The hybrid's gaps of these glasses can miss those of real films by about 2 eV either way. Silica's is 9.9 eV against a measured 8.9 (Afanas'ev and Stesmans, 2000), and MgO's barriers on GaN are 2.3 eV for holes and 0.1 for electrons, against a measured 1.2 and 2.8 (Supardan and colleagues, 2019)."], "against_photoemission": "This very pair wasn't compared. In the check's TiO₂ on GaN, the insulator's conduction edge over the channel's valence edge is 0.53 eV above one group's measured value, and the barrier for holes is 0.34 eV above one group's measured value. Nitrogen moves the valence edge, and this design may miss by another amount.", "quench_ps": 15.0, "partly_crystallised": false, "strongest_bragg_peak_of_the_cations": 0.299, "barriers_ev": {"electrons": 0.955, "holes": 0.183}, "r2scan_gap_at_one_k_point_ev": 2.229, "largest_force_left_ev_angstrom": 0.08, "structure_from_learned_potential": {"lattice_angstrom": [[9.567, 5.524, 0.0], [-9.567, 5.524, 0.0], [0.0, 0.0, 46.2]], "sites_fractional": [["Ga", 0.0001, 0.4961, 0.6067], ["Ga", 0.1636, 0.8314, 0.6075], ["Ga", 0.0011, 0.9988, 0.6067], ["Ga", 0.1633, 0.3289, 0.6085], ["Ga", 0.3313, 0.6649, 0.6053], ["Ga", 0.3375, 0.1718, 0.6076], ["Ga", 0.5019, 0.4985, 0.6079], ["Ga", 0.6658, 0.8287, 0.6071], ["Ga", 0.5021, 0.0005, 0.6075], ["Ga", 0.6646, 0.3316, 0.6063], ["Ga", 0.8355, 0.6671, 0.6063], ["Ga", 0.8308, 0.1612, 0.6082], ["N", 0.1645, 0.6653, 0.593], ["N", 0.3337, 0.0, 0.5953], ["N", 0.1676, 0.1662, 0.5936], ["N", 0.3319, 0.4962, 0.5948], ["N", 0.5001, 0.8332, 0.5931], ["N", 0.5016, 0.3346, 0.5923], ["N", 0.6669, 0.6641, 0.5928], ["N", 0.8324, 0.9967, 0.5936], ["N", 0.6671, 0.1651, 0.5932], ["N", 0.8339, 0.4984, 0.5941], ["N", 0.0005, 0.8331, 0.5926], ["N", 0.9977, 0.3283, 0.5933], ["Ga", 0.1661, 0.6666, 0.5508], ["Ga", 0.3335, 0.0002, 0.5517], ["Ga", 0.1669, 0.1668, 0.5513], ["Ga", 0.3331, 0.4987, 0.5515], ["Ga", 0.5006, 0.8339, 0.5509], ["Ga", 0.5001, 0.3337, 0.5507], ["Ga", 0.6665, 0.6663, 0.5509], ["Ga", 0.8333, 0.9998, 0.5513], ["Ga", 0.667, 0.1663, 0.5511], ["Ga", 0.8334, 0.4997, 0.5512], ["Ga", 0.0001, 0.8336, 0.5507], ["Ga", 0.9997, 0.3323, 0.5512], ["N", 0.0, 0.5, 0.5372], ["N", 0.1667, 0.8333, 0.5372], ["N", 0.0, 0.0, 0.5372], ["N", 0.1667, 0.3333, 0.5372], ["N", 0.3333, 0.6667, 0.5372], ["N", 0.3333, 0.1667, 0.5372], ["N", 0.5, 0.5, 0.5372], ["N", 0.6667, 0.8333, 0.5372], ["N", 0.5, 0.0, 0.5372], ["N", 0.6667, 0.3333, 0.5372], ["N", 0.8333, 0.6667, 0.5372], ["N", 0.8333, 0.1667, 0.5372], ["Ga", 0.0, 0.5, 0.4949], ["Ga", 0.1667, 0.8333, 0.4949], ["Ga", 0.0, 0.0, 0.4949], ["Ga", 0.1667, 0.3333, 0.4949], ["Ga", 0.3333, 0.6667, 0.4949], ["Ga", 0.3333, 0.1667, 0.4949], ["Ga", 0.5, 0.5, 0.4949], ["Ga", 0.6667, 0.8333, 0.4949], ["Ga", 0.5, 0.0, 0.4949], ["Ga", 0.6667, 0.3333, 0.4949], ["Ga", 0.8333, 0.6667, 0.4949], ["Ga", 0.8333, 0.1667, 0.4949], ["N", 0.1667, 0.6667, 0.481], ["N", 0.3333, 1.0, 0.481], ["N", 0.1667, 0.1667, 0.481], ["N", 0.3333, 0.5, 0.481], ["N", 0.5, 0.8333, 0.481], ["N", 0.5, 0.3333, 0.481], ["N", 0.6667, 0.6667, 0.481], ["N", 0.8333, 1.0, 0.481], ["N", 0.6667, 0.1667, 0.481], ["N", 0.8333, 0.5, 0.481], ["N", 0.0, 0.8333, 0.481], ["N", 1.0, 0.3333, 0.481], ["Ga", 0.1667, 0.6667, 0.4387], ["Ga", 0.3333, 1.0, 0.4387], ["Ga", 0.1667, 0.1667, 0.4387], ["Ga", 0.3333, 0.5, 0.4387], ["Ga", 0.5, 0.8333, 0.4387], ["Ga", 0.5, 0.3333, 0.4387], ["Ga", 0.6667, 0.6667, 0.4387], ["Ga", 0.8333, 1.0, 0.4387], ["Ga", 0.6667, 0.1667, 0.4387], ["Ga", 0.8333, 0.5, 0.4387], ["Ga", 0.0, 0.8333, 0.4387], ["Ga", 1.0, 0.3333, 0.4387], ["N", 0.0, 0.5, 0.4248], ["N", 0.1667, 0.8333, 0.4248], ["N", 0.0, 0.0, 0.4248], ["N", 0.1667, 0.3333, 0.4248], ["N", 0.3333, 0.6667, 0.4248], ["N", 0.3333, 0.1667, 0.4248], ["N", 0.5, 0.5, 0.4248], ["N", 0.6667, 0.8333, 0.4248], ["N", 0.5, 0.0, 0.4248], ["N", 0.6667, 0.3333, 0.4248], ["N", 0.8333, 0.6667, 0.4248], ["N", 0.8333, 0.1667, 0.4248], ["Ga", 0.0, 0.5, 0.3824], ["Ga", 0.1667, 0.8333, 0.3824], ["Ga", 0.0, 0.0, 0.3824], ["Ga", 0.1667, 0.3333, 0.3824], ["Ga", 0.3333, 0.6667, 0.3824], ["Ga", 0.3333, 0.1667, 0.3824], ["Ga", 0.5, 0.5, 0.3824], ["Ga", 0.6667, 0.8333, 0.3824], ["Ga", 0.5, 0.0, 0.3824], ["Ga", 0.6667, 0.3333, 0.3824], ["Ga", 0.8333, 0.6667, 0.3824], ["Ga", 0.8333, 0.1667, 0.3824], ["N", 0.1667, 0.6667, 0.3686], ["N", 0.3333, 1.0, 0.3686], ["N", 0.1667, 0.1667, 0.3686], ["N", 0.3333, 0.5, 0.3686], ["N", 0.5, 0.8333, 0.3686], ["N", 0.5, 0.3333, 0.3686], ["N", 0.6667, 0.6667, 0.3686], ["N", 0.8333, 1.0, 0.3686], ["N", 0.6667, 0.1667, 0.3686], ["N", 0.8333, 0.5, 0.3686], ["N", 0.0, 0.8333, 0.3686], ["N", 1.0, 0.3333, 0.3686], ["H", 0.3333, 1.0, 0.3465], ["H", 0.1667, 0.1667, 0.3465], ["H", 0.3333, 0.5, 0.3465], ["H", 0.5, 0.8333, 0.3465], ["H", 0.6667, 0.6667, 0.3465], ["H", 0.6667, 0.1667, 0.3465], ["H", 0.8333, 0.5, 0.3465], ["H", 0.0, 0.8333, 0.3465], ["H", 1.0, 0.3333, 0.3465], ["Ga", 0.9986, 0.4973, 0.0002], ["Ga", 0.163, 0.8285, 0.9996], ["Ga", 0.9975, 0.0003, 0.9998], ["Ga", 0.1611, 0.3276, 0.9993], ["Ga", 0.3321, 0.6649, 0.9994], ["Ga", 0.3309, 0.1643, 0.002], ["Ga", 0.4988, 0.5, 0.0008], ["Ga", 0.6644, 0.8333, 0.0003], ["Ga", 0.4982, 0.9981, 0.0012], ["Ga", 0.6632, 0.3304, 0.0013], ["Ga", 0.8295, 0.6646, 0.0001], ["Ga", 0.8294, 0.165, 0.0009], ["N", 0.165, 0.6634, 0.0137], ["N", 0.3284, 0.9941, 0.0141], ["N", 0.1649, 0.1649, 0.0142], ["N", 0.3293, 0.4962, 0.0129], ["N", 0.4965, 0.8308, 0.0143], ["N", 0.4981, 0.3336, 0.0145], ["N", 0.6662, 0.6674, 0.014], ["N", 0.8307, 0.9991, 0.0142], ["N", 0.6634, 0.1649, 0.0148], ["N", 0.8319, 0.4987, 0.0138], ["N", 0.9974, 0.832, 0.0128], ["N", 0.9967, 0.3316, 0.0141], ["Ga", 0.1668, 0.6663, 0.056], ["Ga", 0.3326, 0.9987, 0.0563], ["Ga", 0.1662, 0.1667, 0.0563], ["Ga", 0.3325, 0.4994, 0.0557], ["Ga", 0.4995, 0.8328, 0.0563], ["Ga", 0.5, 0.3337, 0.0566], ["Ga", 0.667, 0.6672, 0.0563], ["Ga", 0.833, 0.9998, 0.0562], ["Ga", 0.6665, 0.1664, 0.0567], ["Ga", 0.8336, 0.5, 0.0562], ["Ga", 0.9999, 0.8334, 0.0557], ["Ga", 0.9998, 0.3333, 0.0562], ["N", 0.0, 0.5, 0.0701], ["N", 0.1667, 0.8333, 0.0701], ["N", 0.0, 0.0, 0.0701], ["N", 0.1667, 0.3333, 0.0701], ["N", 0.3333, 0.6667, 0.0701], ["N", 0.3333, 0.1667, 0.0701], ["N", 0.5, 0.5, 0.0701], ["N", 0.6667, 0.8333, 0.0701], ["N", 0.5, 0.0, 0.0701], ["N", 0.6667, 0.3333, 0.0701], ["N", 0.8333, 0.6667, 0.0701], ["N", 0.8333, 0.1667, 0.0701], ["Ga", 0.0, 0.5, 0.1124], ["Ga", 0.1667, 0.8333, 0.1124], ["Ga", 0.0, 0.0, 0.1124], ["Ga", 0.1667, 0.3333, 0.1124], ["Ga", 0.3333, 0.6667, 0.1124], ["Ga", 0.3333, 0.1667, 0.1124], ["Ga", 0.5, 0.5, 0.1124], ["Ga", 0.6667, 0.8333, 0.1124], ["Ga", 0.5, 0.0, 0.1124], ["Ga", 0.6667, 0.3333, 0.1124], ["Ga", 0.8333, 0.6667, 0.1124], ["Ga", 0.8333, 0.1667, 0.1124], ["N", 0.1667, 0.6667, 0.1263], ["N", 0.3333, 1.0, 0.1263], ["N", 0.1667, 0.1667, 0.1263], ["N", 0.3333, 0.5, 0.1263], ["N", 0.5, 0.8333, 0.1263], ["N", 0.5, 0.3333, 0.1263], ["N", 0.6667, 0.6667, 0.1263], ["N", 0.8333, 1.0, 0.1263], ["N", 0.6667, 0.1667, 0.1263], ["N", 0.8333, 0.5, 0.1263], ["N", 0.0, 0.8333, 0.1263], ["N", 1.0, 0.3333, 0.1263], ["Ga", 0.1667, 0.6667, 0.1686], ["Ga", 0.3333, 1.0, 0.1686], ["Ga", 0.1667, 0.1667, 0.1686], ["Ga", 0.3333, 0.5, 0.1686], ["Ga", 0.5, 0.8333, 0.1686], ["Ga", 0.5, 0.3333, 0.1686], ["Ga", 0.6667, 0.6667, 0.1686], ["Ga", 0.8333, 1.0, 0.1686], ["Ga", 0.6667, 0.1667, 0.1686], ["Ga", 0.8333, 0.5, 0.1686], ["Ga", 0.0, 0.8333, 0.1686], ["Ga", 1.0, 0.3333, 0.1686], ["N", 0.0, 0.5, 0.1825], ["N", 0.1667, 0.8333, 0.1825], ["N", 0.0, 0.0, 0.1825], ["N", 0.1667, 0.3333, 0.1825], ["N", 0.3333, 0.6667, 0.1825], ["N", 0.3333, 0.1667, 0.1825], ["N", 0.5, 0.5, 0.1825], ["N", 0.6667, 0.8333, 0.1825], ["N", 0.5, 0.0, 0.1825], ["N", 0.6667, 0.3333, 0.1825], ["N", 0.8333, 0.6667, 0.1825], ["N", 0.8333, 0.1667, 0.1825], ["Ga", 0.0, 0.5, 0.2249], ["Ga", 0.1667, 0.8333, 0.2249], ["Ga", 0.0, 0.0, 0.2249], ["Ga", 0.1667, 0.3333, 0.2249], ["Ga", 0.3333, 0.6667, 0.2249], ["Ga", 0.3333, 0.1667, 0.2249], ["Ga", 0.5, 0.5, 0.2249], ["Ga", 0.6667, 0.8333, 0.2249], ["Ga", 0.5, 0.0, 0.2249], ["Ga", 0.6667, 0.3333, 0.2249], ["Ga", 0.8333, 0.6667, 0.2249], ["Ga", 0.8333, 0.1667, 0.2249], ["N", 0.1667, 0.6667, 0.2387], ["N", 0.3333, 1.0, 0.2387], ["N", 0.1667, 0.1667, 0.2387], ["N", 0.3333, 0.5, 0.2387], ["N", 0.5, 0.8333, 0.2387], ["N", 0.5, 0.3333, 0.2387], ["N", 0.6667, 0.6667, 0.2387], ["N", 0.8333, 1.0, 0.2387], ["N", 0.6667, 0.1667, 0.2387], ["N", 0.8333, 0.5, 0.2387], ["N", 0.0, 0.8333, 0.2387], ["N", 1.0, 0.3333, 0.2387], ["H", 0.3333, 1.0, 0.2608], ["H", 0.1667, 0.1667, 0.2608], ["H", 0.3333, 0.5, 0.2608], ["H", 0.5, 0.8333, 0.2608], ["H", 0.6667, 0.6667, 0.2608], ["H", 0.6667, 0.1667, 0.2608], ["H", 0.8333, 0.5, 0.2608], ["H", 0.0, 0.8333, 0.2608], ["H", 1.0, 0.3333, 0.2608], ["O", 0.9937, 0.2631, 0.7034], ["Zn", 0.1579, 0.6638, 0.6643], ["Ti", 0.6601, 0.1797, 0.6696], ["O", 0.3329, 0.689, 0.6453], ["Ti", 0.0175, 0.8491, 0.6731], ["Ti", 0.8147, 0.308, 0.9333], ["O", 0.5339, 0.4105, 0.7569], ["N", 0.3579, 0.1218, 0.7513], ["O", 0.9035, 0.2294, 0.7603], ["Ti", 0.9876, 0.1459, 0.9369], ["Zn", 0.1795, 0.1707, 0.6672], ["O", 0.4485, 0.7818, 0.7538], ["O", 0.8262, 0.6429, 0.959], ["O", 0.3698, 0.94, 0.7123], ["O", 0.6538, 0.1591, 0.9165], ["O", 0.3861, 0.5619, 0.7967], ["O", 0.9023, 0.4439, 0.7335], ["O", 0.5319, 0.5047, 0.6477], ["O", 0.6451, 0.8364, 0.9608], ["Ti", 0.6444, 0.4884, 0.9374], ["Ti", 0.9833, 0.6493, 0.9407], ["O", 0.1383, 0.4071, 0.8285], ["Zn", 0.5346, 0.9387, 0.726], ["Ti", 0.3291, 0.6385, 0.7274], ["O", 0.1449, 0.791, 0.9592], ["O", 0.0203, 0.4853, 0.6465], ["N", 0.8245, 0.1538, 0.6501], ["Zn", 0.0986, 0.3752, 0.7684], ["Zn", 0.5128, 0.0923, 0.8831], ["O", 0.0044, 0.6845, 0.8222], ["Zn", 0.8683, 0.533, 0.878], ["O", 0.1802, 0.634, 0.7037], ["O", 0.9803, 0.4621, 0.7938], ["N", 0.6828, 0.4656, 0.8599], ["Ti", 0.8439, 0.2485, 0.7233], ["O", 0.5077, 0.8233, 0.9161], ["Ti", 0.9788, 0.3158, 0.6656], ["O", 0.5175, 0.3222, 0.9173], ["O", 0.7124, 0.397, 0.7975], ["O", 0.891, 0.1027, 0.8563], ["Ti", 0.0588, 0.6313, 0.7348], ["O", 0.0069, 0.9959, 0.647], ["Zn", 0.8272, 0.9798, 0.6656], ["Zn", 0.168, 0.8974, 0.8908], ["Ti", 0.4734, 0.1525, 0.9394], ["O", 0.0375, 0.7073, 0.9038], ["O", 0.8967, 0.6546, 0.7521], ["Ti", 0.7362, 0.7978, 0.7926], ["O", 0.0974, 0.1585, 0.9054], ["O", 0.0091, 0.9581, 0.7472], ["N", 0.1999, 0.2807, 0.7793], ["O", 0.7174, 0.7538, 0.7523], ["O", 0.8184, 0.3353, 0.6862], ["O", 0.275, 0.6973, 0.8237], ["O", 0.352, 0.1544, 0.9629], ["Zn", 0.7957, 0.49, 0.7057], ["Ti", 0.808, 0.2932, 0.7862], ["O", 0.0177, 0.9188, 0.8687], ["Ti", 0.2798, 0.3916, 0.8143], ["O", 0.9106, 0.9242, 0.8046], ["O", 0.3808, 0.512, 0.7289], ["O", 0.5256, 0.5248, 0.9608], ["O", 0.3325, 0.6644, 0.959], ["Ti", 0.5282, 0.2592, 0.7701], ["Ti", 0.3183, 0.1306, 0.8371], ["O", 0.1636, 0.005, 0.6913], ["O", 0.4806, 0.7675, 0.6989], ["O", 0.7856, 0.1968, 0.8176], ["Ti", 0.0375, 0.0903, 0.8696], ["Zn", 0.3395, 0.8379, 0.9407], ["N", 0.8425, 0.8353, 0.6916], ["O", 0.9923, 0.0226, 0.9607], ["O", 0.8448, 0.6838, 0.6467], ["Ti", 0.3435, 0.0815, 0.7101], ["O", 0.965, 0.3239, 0.9164], ["Ti", 0.4937, 0.3471, 0.6739], ["O", 0.3522, 0.2156, 0.6463], ["Ti", 0.5189, 0.4108, 0.8794], ["Ti", 0.6599, 0.9741, 0.9353], ["O", 0.8151, 0.0166, 0.9171], ["Ti", 0.0832, 0.5696, 0.8252], ["Zn", 0.028, 0.8662, 0.8283], ["O", 0.5248, 0.202, 0.6928], ["O", 0.5501, 0.9873, 0.8575], ["Zn", 0.9441, 0.2909, 0.8472], ["O", 0.3461, 0.2815, 0.7001], ["O", 0.599, 0.5745, 0.9083], ["O", 0.6618, 0.2128, 0.7577], ["O", 0.6924, 0.086, 0.7066], ["N", 0.646, 0.5213, 0.6966], ["O", 0.1624, 0.787, 0.7577], ["O", 0.3526, 0.9971, 0.9139], ["Ti", 0.4758, 0.6502, 0.9314], ["O", 0.8115, 0.4743, 0.9189], ["O", 0.1247, 0.3074, 0.9602], ["Zn", 0.074, 0.0784, 0.7808], ["O", 0.9945, 0.4983, 0.9588], ["O", 0.1322, 0.8094, 0.6472], ["O", 0.653, 0.3232, 0.9611], ["O", 0.4466, 0.4366, 0.8432], ["O", 0.1917, 0.1898, 0.843], ["O", 0.526, 0.9989, 0.6491], ["Zn", 0.7014, 0.005, 0.8348], ["Ti", 0.8906, 0.8023, 0.7316], ["N", 0.6095, 0.8439, 0.808], ["O", 0.1756, 0.5592, 0.7528], ["Zn", 0.381, 0.8866, 0.8381], ["O", 0.9938, 0.718, 0.7031], ["N", 0.6499, 0.8095, 0.6485], ["O", 0.439, 0.214, 0.8683], ["O", 0.1314, 0.3046, 0.6489], ["O", 0.6366, 0.3032, 0.6459], ["O", 0.4543, 0.2486, 0.809], ["O", 0.1904, 0.0021, 0.8028], ["Zn", 0.321, 0.3157, 0.7444], ["Ti", 0.6107, 0.4519, 0.8232], ["O", 0.9823, 0.4762, 0.8578], ["Zn", 0.5835, 0.5734, 0.7324], ["Ti", 0.4282, 0.7489, 0.7941], ["Ti", 0.4962, 0.8203, 0.6621], ["O", 0.404, 0.9308, 0.7944], ["O", 0.3279, 0.5296, 0.9138], ["Zn", 0.8684, 0.5978, 0.7908], ["Zn", 0.1557, 0.4629, 0.9359], ["Ti", 0.7019, 0.6727, 0.6687], ["O", 0.2648, 0.9566, 0.8531], ["Ti", 0.2756, 0.9511, 0.7743], ["O", 0.7083, 0.6325, 0.809], ["O", 0.8156, 0.1644, 0.9605], ["O", 0.5031, 0.0058, 0.9608]]}, "structure_after_r2scan": {"lattice_angstrom": [[9.567, 5.524, 0.0], [-9.567, 5.524, 0.0], [0.0, 0.0, 46.2]], "sites_fractional": [["Ga", 0.0035, 0.4989, 0.6069], ["Ga", 0.1663, 0.8337, 0.6074], ["Ga", 0.0043, 0.001, 0.6068], ["Ga", 0.1663, 0.331, 0.6086], ["Ga", 0.3344, 0.6679, 0.6057], ["Ga", 0.3403, 0.1746, 0.6079], ["Ga", 0.5052, 0.501, 0.6081], ["Ga", 0.6682, 0.8308, 0.6071], ["Ga", 0.5053, 0.0032, 0.6077], ["Ga", 0.6673, 0.3338, 0.6064], ["Ga", 0.838, 0.6694, 0.6063], ["Ga", 0.8337, 0.1638, 0.6083], ["N", 0.1675, 0.6678, 0.593], ["N", 0.3366, 0.0026, 0.5953], ["N", 0.1706, 0.1685, 0.5935], ["N", 0.335, 0.499, 0.5949], ["N", 0.5026, 0.8357, 0.5931], ["N", 0.5044, 0.3371, 0.5923], ["N", 0.6696, 0.6663, 0.5928], ["N", 0.8353, 0.999, 0.5936], ["N", 0.6697, 0.1675, 0.5932], ["N", 0.8368, 0.5008, 0.5941], ["N", 0.0029, 0.835, 0.5925], ["N", 0.0008, 0.331, 0.5934], ["Ga", 0.1664, 0.6669, 0.551], ["Ga", 0.334, 0.0006, 0.5519], ["Ga", 0.1673, 0.1672, 0.5514], ["Ga", 0.3334, 0.499, 0.5518], ["Ga", 0.5008, 0.8342, 0.551], ["Ga", 0.5004, 0.334, 0.5509], ["Ga", 0.6668, 0.6665, 0.551], ["Ga", 0.8336, 0.0, 0.5514], ["Ga", 0.6673, 0.1666, 0.5512], ["Ga", 0.8337, 0.5001, 0.5513], ["Ga", 0.0003, 0.8338, 0.5508], ["Ga", 0.0, 0.3325, 0.5514], ["N", 0.0, 0.5, 0.5372], ["N", 0.1667, 0.8333, 0.5372], ["N", 0.0, 0.0, 0.5372], ["N", 0.1667, 0.3333, 0.5372], ["N", 0.3333, 0.6667, 0.5372], ["N", 0.3333, 0.1667, 0.5372], ["N", 0.5, 0.5, 0.5372], ["N", 0.6667, 0.8333, 0.5372], ["N", 0.5, 0.0, 0.5372], ["N", 0.6667, 0.3333, 0.5372], ["N", 0.8333, 0.6667, 0.5372], ["N", 0.8333, 0.1667, 0.5372], ["Ga", 0.0, 0.5, 0.4949], ["Ga", 0.1667, 0.8333, 0.4949], ["Ga", 0.0, 0.0, 0.4949], ["Ga", 0.1667, 0.3333, 0.4949], ["Ga", 0.3333, 0.6667, 0.4949], ["Ga", 0.3333, 0.1667, 0.4949], ["Ga", 0.5, 0.5, 0.4949], ["Ga", 0.6667, 0.8333, 0.4949], ["Ga", 0.5, 0.0, 0.4949], ["Ga", 0.6667, 0.3333, 0.4949], ["Ga", 0.8333, 0.6667, 0.4949], ["Ga", 0.8333, 0.1667, 0.4949], ["N", 0.1667, 0.6667, 0.481], ["N", 0.3333, 1.0, 0.481], ["N", 0.1667, 0.1667, 0.481], ["N", 0.3333, 0.5, 0.481], ["N", 0.5, 0.8333, 0.481], ["N", 0.5, 0.3333, 0.481], ["N", 0.6667, 0.6667, 0.481], ["N", 0.8333, 1.0, 0.481], ["N", 0.6667, 0.1667, 0.481], ["N", 0.8333, 0.5, 0.481], ["N", 0.0, 0.8333, 0.481], ["N", 1.0, 0.3333, 0.481], ["Ga", 0.1667, 0.6667, 0.4387], ["Ga", 0.3333, 1.0, 0.4387], ["Ga", 0.1667, 0.1667, 0.4387], ["Ga", 0.3333, 0.5, 0.4387], ["Ga", 0.5, 0.8333, 0.4387], ["Ga", 0.5, 0.3333, 0.4387], ["Ga", 0.6667, 0.6667, 0.4387], ["Ga", 0.8333, 1.0, 0.4387], ["Ga", 0.6667, 0.1667, 0.4387], ["Ga", 0.8333, 0.5, 0.4387], ["Ga", 0.0, 0.8333, 0.4387], ["Ga", 1.0, 0.3333, 0.4387], ["N", 0.0, 0.5, 0.4248], ["N", 0.1667, 0.8333, 0.4248], ["N", 0.0, 0.0, 0.4248], ["N", 0.1667, 0.3333, 0.4248], ["N", 0.3333, 0.6667, 0.4248], ["N", 0.3333, 0.1667, 0.4248], ["N", 0.5, 0.5, 0.4248], ["N", 0.6667, 0.8333, 0.4248], ["N", 0.5, 0.0, 0.4248], ["N", 0.6667, 0.3333, 0.4248], ["N", 0.8333, 0.6667, 0.4248], ["N", 0.8333, 0.1667, 0.4248], ["Ga", 0.0, 0.5, 0.3824], ["Ga", 0.1667, 0.8333, 0.3824], ["Ga", 0.0, 0.0, 0.3824], ["Ga", 0.1667, 0.3333, 0.3824], ["Ga", 0.3333, 0.6667, 0.3824], ["Ga", 0.3333, 0.1667, 0.3824], ["Ga", 0.5, 0.5, 0.3824], ["Ga", 0.6667, 0.8333, 0.3824], ["Ga", 0.5, 0.0, 0.3824], ["Ga", 0.6667, 0.3333, 0.3824], ["Ga", 0.8333, 0.6667, 0.3824], ["Ga", 0.8333, 0.1667, 0.3824], ["N", 0.1667, 0.6667, 0.3686], ["N", 0.3333, 1.0, 0.3686], ["N", 0.1667, 0.1667, 0.3686], ["N", 0.3333, 0.5, 0.3686], ["N", 0.5, 0.8333, 0.3686], ["N", 0.5, 0.3333, 0.3686], ["N", 0.6667, 0.6667, 0.3686], ["N", 0.8333, 1.0, 0.3686], ["N", 0.6667, 0.1667, 0.3686], ["N", 0.8333, 0.5, 0.3686], ["N", 0.0, 0.8333, 0.3686], ["N", 1.0, 0.3333, 0.3686], ["H", 0.3333, 1.0, 0.3465], ["H", 0.1667, 0.1667, 0.3465], ["H", 0.3333, 0.5, 0.3465], ["H", 0.5, 0.8333, 0.3465], ["H", 0.6667, 0.6667, 0.3465], ["H", 0.6667, 0.1667, 0.3465], ["H", 0.8333, 0.5, 0.3465], ["H", 0.0, 0.8333, 0.3465], ["H", 1.0, 0.3333, 0.3465], ["Ga", 0.9985, 0.4988, 0.0003], ["Ga", 0.1635, 0.8299, 0.9994], ["Ga", 0.9976, 0.0019, 0.9995], ["Ga", 0.1614, 0.3294, 0.9992], ["Ga", 0.3316, 0.6657, 0.9989], ["Ga", 0.3316, 0.1656, 0.0015], ["Ga", 0.4993, 0.5016, 0.0005], ["Ga", 0.6647, 0.8345, 0.9999], ["Ga", 0.4987, 0.9996, 0.0009], ["Ga", 0.6638, 0.3322, 0.0011], ["Ga", 0.8304, 0.6662, 0.0001], ["Ga", 0.8299, 0.1666, 0.0007], ["N", 0.1654, 0.6648, 0.0137], ["N", 0.3291, 0.9957, 0.0139], ["N", 0.1655, 0.1663, 0.014], ["N", 0.33, 0.4978, 0.0128], ["N", 0.4965, 0.8317, 0.014], ["N", 0.4984, 0.335, 0.0144], ["N", 0.6667, 0.6688, 0.0139], ["N", 0.8308, 0.0004, 0.0141], ["N", 0.6638, 0.1664, 0.0147], ["N", 0.8321, 0.5002, 0.0139], ["N", 0.9983, 0.8338, 0.0127], ["N", 0.9971, 0.333, 0.0141], ["Ga", 0.1669, 0.6665, 0.0559], ["Ga", 0.3327, 0.9989, 0.0562], ["Ga", 0.1663, 0.1669, 0.0561], ["Ga", 0.3326, 0.4997, 0.0556], ["Ga", 0.4994, 0.8329, 0.056], ["Ga", 0.5, 0.3339, 0.0564], ["Ga", 0.667, 0.6674, 0.0561], ["Ga", 0.8329, 1.0, 0.0561], ["Ga", 0.6665, 0.1666, 0.0565], ["Ga", 0.8335, 0.5001, 0.0562], ["Ga", 1.0, 0.8337, 0.0556], ["Ga", 0.9997, 0.3334, 0.0562], ["N", 0.0, 0.5, 0.0701], ["N", 0.1667, 0.8333, 0.0701], ["N", 0.0, 0.0, 0.0701], ["N", 0.1667, 0.3333, 0.0701], ["N", 0.3333, 0.6667, 0.0701], ["N", 0.3333, 0.1667, 0.0701], ["N", 0.5, 0.5, 0.0701], ["N", 0.6667, 0.8333, 0.0701], ["N", 0.5, 0.0, 0.0701], ["N", 0.6667, 0.3333, 0.0701], ["N", 0.8333, 0.6667, 0.0701], ["N", 0.8333, 0.1667, 0.0701], ["Ga", 0.0, 0.5, 0.1124], ["Ga", 0.1667, 0.8333, 0.1124], ["Ga", 0.0, 0.0, 0.1124], ["Ga", 0.1667, 0.3333, 0.1124], ["Ga", 0.3333, 0.6667, 0.1124], ["Ga", 0.3333, 0.1667, 0.1124], ["Ga", 0.5, 0.5, 0.1124], ["Ga", 0.6667, 0.8333, 0.1124], ["Ga", 0.5, 0.0, 0.1124], ["Ga", 0.6667, 0.3333, 0.1124], ["Ga", 0.8333, 0.6667, 0.1124], ["Ga", 0.8333, 0.1667, 0.1124], ["N", 0.1667, 0.6667, 0.1263], ["N", 0.3333, 1.0, 0.1263], ["N", 0.1667, 0.1667, 0.1263], ["N", 0.3333, 0.5, 0.1263], ["N", 0.5, 0.8333, 0.1263], ["N", 0.5, 0.3333, 0.1263], ["N", 0.6667, 0.6667, 0.1263], ["N", 0.8333, 1.0, 0.1263], ["N", 0.6667, 0.1667, 0.1263], ["N", 0.8333, 0.5, 0.1263], ["N", 0.0, 0.8333, 0.1263], ["N", 1.0, 0.3333, 0.1263], ["Ga", 0.1667, 0.6667, 0.1686], ["Ga", 0.3333, 1.0, 0.1686], ["Ga", 0.1667, 0.1667, 0.1686], ["Ga", 0.3333, 0.5, 0.1686], ["Ga", 0.5, 0.8333, 0.1686], ["Ga", 0.5, 0.3333, 0.1686], ["Ga", 0.6667, 0.6667, 0.1686], ["Ga", 0.8333, 1.0, 0.1686], ["Ga", 0.6667, 0.1667, 0.1686], ["Ga", 0.8333, 0.5, 0.1686], ["Ga", 0.0, 0.8333, 0.1686], ["Ga", 1.0, 0.3333, 0.1686], ["N", 0.0, 0.5, 0.1825], ["N", 0.1667, 0.8333, 0.1825], ["N", 0.0, 0.0, 0.1825], ["N", 0.1667, 0.3333, 0.1825], ["N", 0.3333, 0.6667, 0.1825], ["N", 0.3333, 0.1667, 0.1825], ["N", 0.5, 0.5, 0.1825], ["N", 0.6667, 0.8333, 0.1825], ["N", 0.5, 0.0, 0.1825], ["N", 0.6667, 0.3333, 0.1825], ["N", 0.8333, 0.6667, 0.1825], ["N", 0.8333, 0.1667, 0.1825], ["Ga", 0.0, 0.5, 0.2249], ["Ga", 0.1667, 0.8333, 0.2249], ["Ga", 0.0, 0.0, 0.2249], ["Ga", 0.1667, 0.3333, 0.2249], ["Ga", 0.3333, 0.6667, 0.2249], ["Ga", 0.3333, 0.1667, 0.2249], ["Ga", 0.5, 0.5, 0.2249], ["Ga", 0.6667, 0.8333, 0.2249], ["Ga", 0.5, 0.0, 0.2249], ["Ga", 0.6667, 0.3333, 0.2249], ["Ga", 0.8333, 0.6667, 0.2249], ["Ga", 0.8333, 0.1667, 0.2249], ["N", 0.1667, 0.6667, 0.2387], ["N", 0.3333, 1.0, 0.2387], ["N", 0.1667, 0.1667, 0.2387], ["N", 0.3333, 0.5, 0.2387], ["N", 0.5, 0.8333, 0.2387], ["N", 0.5, 0.3333, 0.2387], ["N", 0.6667, 0.6667, 0.2387], ["N", 0.8333, 1.0, 0.2387], ["N", 0.6667, 0.1667, 0.2387], ["N", 0.8333, 0.5, 0.2387], ["N", 0.0, 0.8333, 0.2387], ["N", 1.0, 0.3333, 0.2387], ["H", 0.3333, 1.0, 0.2608], ["H", 0.1667, 0.1667, 0.2608], ["H", 0.3333, 0.5, 0.2608], ["H", 0.5, 0.8333, 0.2608], ["H", 0.6667, 0.6667, 0.2608], ["H", 0.6667, 0.1667, 0.2608], ["H", 0.8333, 0.5, 0.2608], ["H", 0.0, 0.8333, 0.2608], ["H", 1.0, 0.3333, 0.2608], ["O", 0.0027, 0.2715, 0.7033], ["Zn", 0.1643, 0.67, 0.6646], ["Ti", 0.6691, 0.1884, 0.67], ["O", 0.34, 0.6973, 0.6454], ["Ti", 0.0261, 0.857, 0.6729], ["Ti", 0.8189, 0.3148, 0.9336], ["O", 0.5441, 0.4199, 0.7565], ["N", 0.374, 0.1271, 0.751], ["O", 0.9195, 0.245, 0.7603], ["Ti", 0.9885, 0.15, 0.937], ["Zn", 0.1874, 0.1776, 0.6679], ["O", 0.4615, 0.7952, 0.7538], ["O", 0.8289, 0.6464, 0.9592], ["O", 0.3838, 0.9472, 0.7092], ["O", 0.6564, 0.1637, 0.917], ["O", 0.3994, 0.5734, 0.7967], ["O", 0.917, 0.456, 0.733], ["O", 0.5399, 0.5116, 0.6475], ["O", 0.6469, 0.8387, 0.9606], ["Ti", 0.6483, 0.4909, 0.9377], ["Ti", 0.9853, 0.6526, 0.9407], ["O", 0.1521, 0.4187, 0.8284], ["Zn", 0.5469, 0.9491, 0.7258], ["Ti", 0.3412, 0.6505, 0.7275], ["O", 0.1465, 0.7933, 0.9591], ["O", 0.0279, 0.4912, 0.6465], ["N", 0.8314, 0.1604, 0.6501], ["Zn", 0.1138, 0.3894, 0.7688], ["Zn", 0.5285, 0.1041, 0.8823], ["O", 0.0191, 0.6965, 0.8224], ["Zn", 0.8835, 0.5492, 0.878], ["O", 0.192, 0.6449, 0.7039], ["O", 0.9947, 0.4744, 0.794], ["N", 0.6981, 0.4806, 0.86], ["Ti", 0.8552, 0.2601, 0.7237], ["O", 0.51, 0.8257, 0.9162], ["Ti", 0.9864, 0.3217, 0.6657], ["O", 0.5218, 0.3273, 0.9171], ["O", 0.7268, 0.409, 0.7976], ["O", 0.905, 0.114, 0.8562], ["Ti", 0.0725, 0.6433, 0.7351], ["O", 0.0138, 0.0011, 0.6468], ["Zn", 0.8334, 0.9862, 0.6658], ["Zn", 0.1744, 0.9026, 0.8901], ["Ti", 0.4735, 0.1546, 0.9385], ["O", 0.0416, 0.7115, 0.9036], ["O", 0.9136, 0.6684, 0.7524], ["Ti", 0.7513, 0.8092, 0.7922], ["O", 0.1016, 0.167, 0.9061], ["O", 0.0185, 0.9709, 0.7465], ["N", 0.2149, 0.2931, 0.779], ["O", 0.7293, 0.7644, 0.7521], ["O", 0.8274, 0.3444, 0.6862], ["O", 0.2879, 0.7071, 0.8237], ["O", 0.3536, 0.1575, 0.9625], ["Zn", 0.8142, 0.5069, 0.7048], ["Ti", 0.8218, 0.3051, 0.7864], ["O", 0.0285, 0.9289, 0.8686], ["Ti", 0.2938, 0.4041, 0.8138], ["O", 0.9255, 0.936, 0.8042], ["O", 0.3932, 0.5243, 0.7288], ["O", 0.5269, 0.5273, 0.9606], ["O", 0.3292, 0.6631, 0.9585], ["Ti", 0.541, 0.2698, 0.7699], ["Ti", 0.331, 0.141, 0.8367], ["O", 0.1732, 0.0123, 0.691], ["O", 0.4949, 0.7763, 0.6992], ["O", 0.7989, 0.2082, 0.8178], ["Ti", 0.0503, 0.1011, 0.8698], ["Zn", 0.343, 0.8391, 0.9403], ["N", 0.8502, 0.8426, 0.6914], ["O", 0.9917, 0.0247, 0.9606], ["O", 0.8506, 0.6908, 0.6464], ["Ti", 0.3541, 0.0865, 0.7098], ["O", 0.9692, 0.3295, 0.9168], ["Ti", 0.5022, 0.3548, 0.6739], ["O", 0.3587, 0.2221, 0.6463], ["Ti", 0.5321, 0.4201, 0.8787], ["Ti", 0.6609, 0.9776, 0.9351], ["O", 0.8166, 0.0227, 0.917], ["Ti", 0.0969, 0.5805, 0.8256], ["Zn", 0.0413, 0.8783, 0.8279], ["O", 0.5335, 0.2117, 0.6929], ["O", 0.5637, 0.9937, 0.858], ["Zn", 0.9583, 0.3025, 0.8469], ["O", 0.355, 0.2895, 0.7002], ["O", 0.6055, 0.5822, 0.9088], ["O", 0.6768, 0.2258, 0.7579], ["O", 0.7029, 0.0971, 0.7065], ["N", 0.6561, 0.5285, 0.6964], ["O", 0.181, 0.8054, 0.7561], ["O", 0.3569, 0.0013, 0.9135], ["Ti", 0.4834, 0.6518, 0.9305], ["O", 0.8151, 0.4796, 0.9188], ["O", 0.1259, 0.3114, 0.9603], ["Zn", 0.0871, 0.0909, 0.7804], ["O", 0.9916, 0.5004, 0.9592], ["O", 0.1377, 0.8143, 0.647], ["O", 0.656, 0.3281, 0.961], ["O", 0.4599, 0.4459, 0.8433], ["O", 0.206, 0.2001, 0.8439], ["O", 0.5353, 0.0067, 0.6488], ["Zn", 0.7154, 0.0151, 0.8347], ["Ti", 0.9015, 0.8131, 0.7316], ["N", 0.6242, 0.8554, 0.8074], ["O", 0.19, 0.5741, 0.7535], ["Zn", 0.3931, 0.8941, 0.8389], ["O", 0.0008, 0.7238, 0.7024], ["N", 0.6547, 0.8155, 0.6483], ["O", 0.4572, 0.2239, 0.8674], ["O", 0.1372, 0.3087, 0.6488], ["O", 0.644, 0.3101, 0.6459], ["O", 0.467, 0.2608, 0.8086], ["O", 0.2046, 0.0163, 0.8029], ["Zn", 0.3328, 0.3296, 0.7436], ["Ti", 0.6245, 0.4634, 0.8229], ["O", 0.9953, 0.4867, 0.8582], ["Zn", 0.596, 0.584, 0.7322], ["Ti", 0.4418, 0.7615, 0.7939], ["Ti", 0.5032, 0.8281, 0.6625], ["O", 0.4188, 0.9406, 0.7954], ["O", 0.3337, 0.5324, 0.9133], ["Zn", 0.8832, 0.6095, 0.7909], ["Zn", 0.1628, 0.467, 0.9355], ["Ti", 0.7096, 0.6799, 0.6687], ["O", 0.2772, 0.9665, 0.853], ["Ti", 0.2913, 0.9623, 0.7751], ["O", 0.7222, 0.6427, 0.8084], ["O", 0.8182, 0.1687, 0.9605], ["O", 0.5044, 0.0081, 0.9606]]}, "definitions": "The barrier for holes is the channel's valence edge less the insulator's, and that for electrons is the insulator's conduction edge less the channel's. By our own rule, the glass's valence edge passes over one filled level for every 20 anions, which in oxides usually puts it 0.2 to 0.7 eV under the highest, and with nitrogen can put it further. Its conduction edge passes over up to as many empty levels that are spread over fewer than ten atoms.", "run_times": ["r²SCAN and HSE06 on the channel's crystal (4 atoms): 11 s on 16 vCPUs (Intel Xeon).", "melt, quench and vibrations of the glass with PET-MAD, 6 runs (114 atoms): 2,360 to 2,569 s each on 4 vCPUs (AMD EPYC).", "r²SCAN relaxation of the glass in the DFT code, 6 runs (114 atoms): 377 to 679 s each on 16 vCPUs (Intel Xeon).", "levels of the glass in the DFT code, once with HSE06 and twice with dielectric-dependent PBE0, 6 runs (114 atoms): 500 to 1,072 s each on 16 vCPUs (Intel Xeon).", "melt and quench of the insulator on the channel with PET-MAD, 10 runs (298 atoms): 1,181 to 2,015 s each on 16 vCPUs (AMD EPYC).", "r²SCAN relaxation of the stack in the DFT code, 10 runs (388 atoms): 506 to 1,009 s each on 16 vCPUs (Intel Xeon)."]}